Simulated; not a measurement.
{"formula": "FrRb2Br3", "space_group": "P-3m1", "property": "electric field gradients and quadrupole couplings", "method": {"name": "r²SCAN+rVV10", "program": "dft", "known_error": "In our tests on 74 crystals, 83 quadrupole couplings of various elements lay typically 10% from the measured ones, and within 25% four times in five, though small ones can be far off."}, "notes": ["The gradients are for atoms at rest. Vzz is the tensor's principal value of largest size. A coupling is the size of eQVzz/h, for the isotope's tabulated quadrupole moment Q (Stone, IAEA, INDC(NDS)-0833, 2021). A site's number counts its element's sites in the structure's order.", "We haven't compared a gradient at Fr with measurement, so the known error doesn't cover it.", "The values leave out spin–orbit coupling.", "The remaining notes are on the crystal's structure and ground state.", "Rough estimates, from structures that learned potentials relaxed, put some other structures of this formula higher, and DFT didn't calculate them.", "Nearly all the compounds of Fr from which the hull is built are copies of like elements' compounds, so a missing competing phase is likelier than usual.", "The gap of a halide in r²SCAN+rVV10 is typically 25 to 35% too narrow, by our tests.", "With spin–orbit coupling a gap in r²SCAN+rVV10 is usually too narrow, so it needn't be nearer the real one than the gap without."], "values": {"sites": {"Fr": {"Vzz_1e21_V_per_m2": -10.9, "asymmetry": 0.0}, "Rb": {"Vzz_1e21_V_per_m2": 0.72, "asymmetry": 0.0, "isotope": "87Rb", "quadrupole_coupling_size_MHz": 2.33, "highest_NQR_line_MHz": 1.16}, "Br1": {"Vzz_1e21_V_per_m2": -0.74, "asymmetry": 0.0, "Vzz_axis": "along c", "isotope": "79Br", "quadrupole_coupling_size_MHz": 5.55, "highest_NQR_line_MHz": 2.78}, "Br2": {"Vzz_1e21_V_per_m2": 0.4, "asymmetry": 0.0, "Vzz_axis": "along c", "isotope": "79Br", "quadrupole_coupling_size_MHz": 2.99, "highest_NQR_line_MHz": 1.49}}}, "structure": {"cell": {"a": 4.935, "c": 12.275}, "sites": [["Fr", "1a", 0, 0, 0], ["Rb", "2d", "1/3", "2/3", 0.3431], ["Br", "1b", 0, 0, 0.5], ["Br", "2d", "1/3", "2/3", 0.8135]], "relaxed_in": "r²SCAN+rVV10", "starting_structure": "a guess, made by putting other elements into another crystal's structure, with its cell estimated from like compounds, by learned potentials and a fit to DFT's volumes"}, "ground_state": {"method": "r²SCAN+rVV10", "program": "dft", "energy_above_hull_meV_per_atom": 24, "magnetic_order": "none"}, "notes_on_the_results": {"notes": ["By Löwdin's projections, Br1's p orbital along the axis of Vzz holds 1.93 electrons, and the two across it 1.93 each on average; Br2's p orbital along the axis of Vzz holds 1.93 electrons, and the two across it 1.93 each on average. These counts move charge from anions to cations, so they compare only between sites with like neighbours, and to about 0.03 electron. In our tests an imbalance of under 0.2 electron followed the gradient poorly."]}, "run_times": {"this_property": ["r²SCAN+rVV10 single point with electric field gradients (6 atoms, 144 k-points): 17 s on 4 vCPUs (Intel Xeon).", "r²SCAN+rVV10 single point (6 atoms, 144 k-points): 21 s on 4 vCPUs (Intel Xeon).", "Together these used 2.5 vCPU-minutes."]}}